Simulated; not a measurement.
{"title": "Electromigration barriers: the Si vacancy on YSi(010)", "crystal": {"formula": "YSi", "structure": "CrB type", "space group": "Cmcm (63)", "r²SCAN conventional cell's edges in Å, and its angles": [4.285, 10.562, 3.841, 90.0, 90.0, 90.0]}, "face": "An ideal cut, bare and relaxed, with no search for a reconstruction or segregation. It has Y outermost. Of this plane's 4 ideal cuts it's the lowest in r²SCAN, at the exact composition. Of the 5 densest lattice planes that were compared, this has the lowest r²SCAN surface energy, as the mean of a cut's two sides. Those cuts are all between whole layers. A face with only part of its top layer wasn't among them, and can be lower.", "method": "Plane-wave PAW DFT, in a periodic slab of 64 atoms, 8.1 Å thick, with its lowest layers held, about 15 Å of vacuum and a dipole correction, at the perfect crystal's lattice at 0 K, with no spin–orbit coupling or zero-point energy. The learned potential PET-MAD proposed the starting structures, and gives none of the values. Structures and vibrations are r²SCAN's, without spin, with 0.25 eV of Gaussian smearing and k-points about 0.20 Å⁻¹ apart. Energies are single points on an interpolated mesh that is twice as fine, extrapolated from 0.15 eV of smearing to none, each with a search for lower electronic and magnetic states at 0.41 Å⁻¹. PBEsol and RPBE take those structures, scaled to their own volumes of the crystal. The smooth cutoff's middle is 360 eV in r²SCAN and 360 eV in the others.", "lab_check": "This method missed its lab check. The main method differed from 11 measured barriers of a metal's own adatom, on faces of Al, Cu, Ir, Rh and W, by 22% on average (9 too high), and gave no value for 1 more. Our limit for passing is 20%. Vacancies, formation energies and compounds' faces are unchecked.", "our_tests": "In r²SCAN, on pure metals, larger slabs moved 47 defects' easiest barriers on average by 5% of their mean size (0.29 eV at most, and 8 by over 10%), their formation energies by 10% (0.22 eV, and 22), and 39 activation energies by 4% (0.28 eV, and 7). Denser k-points moved barriers and activation energies by under 1% on average, and δD's prefactor by up to twofold. Compounds' faces weren't tested so. A search can miss a lower form or route. ", "about": "As this defect travels it carries 1 Si atom the other way. A migration barrier is the highest saddle of the lowest route found on which the defect advances without end, over the lowest form that has the same atoms, which needn't lie on that route. How much it carries depends on its number too, so the activation energy adds its formation energy, with atoms taken from or given to the bulk. That is an effective energy at 300 °C, with the chemical potentials that the bulk's single defects set at the exact composition. δD is its number per area in equilibrium, with its vibrations' entropy, times its diffusion coefficient and an atom's volume, on a terrace with no steps or thermal expansion. Neither δD nor the activation energy is given where it forms for under 0.15 eV in this slab, since a face with so cheap a defect wouldn't stay as it was cut. Rates are from classical harmonic transition-state theory, with the forms in equilibrium with each other, and are poor for barriers under about 0.15 eV. All methods use r²SCAN's vibrations of all the free atoms, in which any mode under 0.6 THz counts as that, but for a saddle's unstable one. Diffusion is that of a walk on the listed hops. A hop with no prefactor of its own takes that of r²SCAN's limiting one, and a form with no vibrations of its own takes the entropy of r²SCAN's lowest. The walk's count of parallel paths can be threefold off. The temperatures stand for a working chip, an accelerated test and the hottest step in making its wiring, at zero pressure. The current's force isn't calculated here. Lengths are in Å, volumes in Å³, charges in e and moments in μB. Bader charges are rough, and are left out where the program found their basins unstable.", "search": {"about": "The potential tried hops of near atoms of either element into an empty site, and of two in a chain where one alone fell back. The defect had to stay within about 5 Å across, with at most three further misplaced atoms or empty sites, and no deeper than 1.6 Å. That width left out its displaced neighbours. A second search, from another seed, went on from the first. It sought no saddle over 7 eV. r²SCAN screened the likely hops by single points, and refined the lowest routes by climbing-image elastic bands.", "on the potential": {"forms": 3, "elastic bands": 13}, "in r²SCAN": {"single points": 4, "relaxations": 1, "elastic bands": 2}}, "supercell": [[7.6815, -8.57, 0.0], [7.6815, 8.57, 0.0], [0.0, 0.0, 23.0]], "top layers of the clean face, in r²SCAN": {"Si": {"mean Bader charge": -1.47}, "Y": {"mean Bader charge": 1.49}}, "forms, with energies over each method's lowest": [{"form": 1, "energy, eV": {"r²SCAN": 0.0, "PBEsol": 0.0, "RPBE": 0.0}, "in r²SCAN": {"parts": [{"part": "Si vacancy", "site's depth under the top": 0.6, "neighbours": {"Si": "2 at 2.46", "Y": "4 at 2.93, 2 at 3.10"}, "neighbours in the perfect cell": {"Si": "2 at 2.51", "Y": "4 at 2.94, 2 at 3.14"}, "neighbours' mean Bader charges": {"Si": -1.83, "Y": 1.4}}], "structure": {"elements, in order": "Si8Y8Si23Y24", "positions": [[0.9602, 0.0, 7.1848], [4.8009, -4.285, 7.1848], [4.8009, 0.0, 7.1848], [4.8009, 4.285, 7.1848], [8.6416, -4.285, 7.1848], [8.6416, 0.0, 7.1848], [8.6416, 4.285, 7.1848], [12.4824, 0.0, 7.1848], [2.8805, 2.1425, 6.5], [6.7213, -2.1425, 6.5], [6.7213, 2.1425, 6.5], [6.7213, 6.4275, 6.5], [10.562, -2.1425, 6.5], [10.562, 2.1425, 6.5], [2.8805, -2.1425, 6.5], [6.7213, -6.4275, 6.5], [2.8806, 0.0052, 8.7648], [8.6364, -6.4274, 12.5133], [6.7181, -4.2837, 8.7536], [4.8053, -2.1238, 12.4498], [6.7213, -2.1423, 14.0642], [6.7244, -0.0013, 8.7537], [4.8063, 2.1427, 12.5131], [6.7616, 2.1427, 13.9831], [6.7244, 4.2863, 8.7537], [12.4867, -2.1609, 12.4499], [6.7212, 6.4276, 14.0642], [10.562, -4.2902, 8.7648], [8.6372, -2.1609, 12.4499], [10.5619, -2.2033, 14.0532], [10.562, -0.0077, 8.7516], [8.6772, 2.1427, 12.4082], [10.562, 2.1426, 14.0148], [10.562, 4.2928, 8.7517], [8.6373, 6.4462, 12.45], [2.8806, -2.0815, 14.0532], [14.3996, -0.0013, 8.7537], [12.4468, 2.1426, 12.4082], [6.6809, -6.4275, 13.983], [8.636, -6.4275, 9.4367], [2.8806, 0.0369, 11.7679], [0.9322, 0.036, 14.6357], [4.8008, -2.1365, 9.4268], [6.7016, -4.2936, 11.745], [4.7928, -4.2787, 14.615], [4.8066, 2.1426, 9.4367], [6.7411, 0.0088, 11.745], [4.8289, 0.0362, 14.6356], [12.4822, -2.1484, 9.4268], [6.741, 4.2766, 11.745], [4.8288, 4.2491, 14.6357], [8.6418, -2.1484, 9.4268], [10.562, -4.3217, 11.7679], [8.6136, -4.3209, 14.6356], [8.6544, 2.1426, 9.4144], [10.5619, -0.0203, 11.7481], [8.6497, -0.0059, 14.615], [8.6418, 6.4336, 9.4268], [10.562, 4.3055, 11.7481], [8.6498, 4.2914, 14.6151], [12.4697, 2.1425, 9.4144], [14.383, 0.0087, 11.745], [12.4742, -0.0062, 14.615]]}}}], "hops, with energies likewise": [{"hop": 1, "from form": 1, "to form": 1, "moves": ["Si goes 3.92 Å, from Si's site to Si's site", "Y swings aside and back"], "saddle, eV": {"r²SCAN": 2.65, "PBEsol": 2.76, "RPBE": 2.5}, "r²SCAN Vineyard prefactor from form 1, THz": 48.0}, {"hop": 2, "from form": 1, "to form": 1, "moves": ["Si goes 4.16 Å, from Si's site to Si's site"], "saddle, eV": {"r²SCAN": 3.11, "PBEsol": 3.45, "RPBE": 2.86}, "r²SCAN Vineyard prefactor from form 1, THz": 33.0}], "directions": {"along [001]": {"the hops in one period of r²SCAN's route, each in some orientation and sense": [1], "limiting hop": {"r²SCAN": 1, "PBEsol": 1, "RPBE": 1}, "migration barrier, eV": {"r²SCAN": 2.65, "PBEsol": 2.76, "RPBE": 2.5, "spread": "0.26 eV, or 10% of their mean size"}, "activation energy, with its formation, eV": {"r²SCAN": 4.3, "PBEsol": 4.67, "RPBE": 4.07, "spread": "0.60 eV, or 14% of their mean size"}, "rates": {"r²SCAN unstable mode, i THz": 2.3, "r²SCAN Vineyard prefactor from form 1, in the fixed cell, THz": 48.0, "log10 of the passages over one such saddle each way, per second, over the number of defects in the lowest form": {"100 °C": {"r²SCAN": -22.1, "PBEsol": -23.6, "RPBE": -20.0, "spread": 3.6}, "300 °C": {"r²SCAN": -9.6, "PBEsol": -10.6, "RPBE": -8.3, "spread": 2.3}, "400 °C": {"r²SCAN": -6.1, "PBEsol": -7.0, "RPBE": -5.0, "spread": 2.0}}}, "log10 of the defect's own diffusion coefficient at 300 °C, in cm²/s": {"r²SCAN": -24.4, "PBEsol": -25.4, "RPBE": -23.1}, "log10 of δD, in cm³/s": {"100 °C": {"r²SCAN": -66.3, "PBEsol": -71.1, "RPBE": -63.2, "spread": 7.9}, "300 °C": {"r²SCAN": -46.0, "PBEsol": -49.1, "RPBE": -44.0, "spread": 5.1}, "400 °C": {"r²SCAN": -40.4, "PBEsol": -43.0, "RPBE": -38.7, "spread": 4.3}}, "limiting saddle, in r²SCAN": {"moving atoms": [{"element": "Si", "off the straight line": 0.76, "neighbours": {"Si": "1 at 2.29", "Y": "1 at 2.62, 1 at 2.81"}, "Bader charge": -1.39}, {"element": "Y", "off the straight line": 1.23, "neighbours": {"Si": "1 at 2.62, 2 at 2.75, 1 at 3.17"}, "Bader charge": 1.26, "moment": 0.4}], "structure": {"elements, in order": "Si8Y8Si23Y24", "positions": [[0.9602, 0.0, 7.1848], [4.8009, -4.285, 7.1848], [4.8009, 0.0, 7.1848], [4.8009, 4.285, 7.1848], [8.6416, -4.285, 7.1848], [8.6416, 0.0, 7.1848], [8.6416, 4.285, 7.1848], [12.4824, 0.0, 7.1848], [2.8805, 2.1425, 6.5], [6.7213, -2.1425, 6.5], [6.7213, 2.1425, 6.5], [6.7213, 6.4275, 6.5], [10.562, -2.1425, 6.5], [10.562, 2.1425, 6.5], [2.8805, -2.1425, 6.5], [6.7213, -6.4275, 6.5], [2.872, -0.0084, 8.7365], [8.6978, -6.411, 12.5413], [6.727, -4.2796, 8.75], [4.8009, -2.152, 12.4297], [6.7482, -2.0977, 14.0309], [6.7298, -0.0085, 8.7365], [4.8009, 1.8935, 12.1995], [4.8009, 2.8492, 14.2754], [6.7208, 4.2844, 8.7877], [12.4823, -2.0449, 12.5151], [6.7746, 6.5647, 14.0393], [10.5625, -4.2856, 8.7877], [8.6754, -2.1514, 12.4231], [10.5086, -2.0053, 14.0393], [10.5666, 0.0008, 8.754], [8.5854, 2.159, 12.5412], [10.5518, 2.2083, 13.9717], [10.5563, 4.2904, 8.7499], [8.6079, 6.4186, 12.4231], [2.8535, -2.0977, 14.0308], [14.3982, 0.0008, 8.754], [12.4823, 2.2029, 12.3634], [6.7314, -6.3617, 13.9717], [8.6358, -6.4197, 9.4344], [2.8157, -0.0621, 11.6931], [0.9507, 0.0617, 14.6233], [4.8009, -2.1494, 9.4137], [6.7464, -4.2799, 11.7332], [4.8009, -4.2538, 14.5979], [4.8009, 2.1431, 9.3881], [6.7861, -0.0621, 11.6931], [4.8009, 0.048, 14.5461], [12.4824, -2.1484, 9.4739], [6.6009, 4.2299, 11.9328], [4.8009, 5.2123, 15.3954], [8.6615, -2.1479, 9.4255], [10.6824, -4.3401, 11.9328], [8.6825, -4.2534, 14.6327], [8.6475, 2.1503, 9.4344], [10.556, 0.075, 11.7457], [8.6511, 0.0617, 14.6233], [8.6218, 6.4221, 9.4255], [10.5368, 4.2901, 11.7332], [8.6008, 4.3167, 14.6327], [12.4824, 2.1567, 9.406], [14.4086, 0.0751, 11.7457], [12.4824, 0.161, 14.6246]]}}}, "across [001]": {"the hops in one period of r²SCAN's route, each in some orientation and sense": [2], "limiting hop": {"r²SCAN": 2, "PBEsol": 2, "RPBE": 2}, "migration barrier, eV": {"r²SCAN": 3.11, "PBEsol": 3.45, "RPBE": 2.86, "spread": "0.59 eV, or 19% of their mean size"}, "activation energy, with its formation, eV": {"r²SCAN": 4.76, "PBEsol": 5.36, "RPBE": 4.44, "spread": "0.93 eV, or 19% of their mean size"}, "rates": {"r²SCAN unstable mode, i THz": 2.6, "r²SCAN Vineyard prefactor from form 1, in the fixed cell, THz": 33.0, "log10 of the passages over one such saddle each way, per second, over the number of defects in the lowest form": {"100 °C": {"r²SCAN": -28.5, "PBEsol": -33.1, "RPBE": -25.1, "spread": 8.0}, "300 °C": {"r²SCAN": -13.8, "PBEsol": -16.8, "RPBE": -11.7, "spread": 5.1}, "400 °C": {"r²SCAN": -9.8, "PBEsol": -12.3, "RPBE": -7.9, "spread": 4.4}}}, "log10 of the defect's own diffusion coefficient at 300 °C, in cm²/s": {"r²SCAN": -28.6, "PBEsol": -31.6, "RPBE": -26.4}, "log10 of δD, in cm³/s": {"100 °C": {"r²SCAN": -72.6, "PBEsol": -80.5, "RPBE": -68.2, "spread": 12.3}, "300 °C": {"r²SCAN": -50.2, "PBEsol": -55.3, "RPBE": -47.3, "spread": 8.0}, "400 °C": {"r²SCAN": -44.0, "PBEsol": -48.3, "RPBE": -41.5, "spread": 6.8}}, "limiting saddle, in r²SCAN": {"moving atoms": [{"element": "Si", "off the straight line": 2.36, "neighbours": {"Y": "2 at 2.70"}, "Bader charge": -1.62, "moment": 0.43}], "structure": {"elements, in order": "Si8Y8Si23Y24", "positions": [[0.9602, 0.0, 7.1848], [4.8009, -4.285, 7.1848], [4.8009, 0.0, 7.1848], [4.8009, 4.285, 7.1848], [8.6416, -4.285, 7.1848], [8.6416, 0.0, 7.1848], [8.6416, 4.285, 7.1848], [12.4824, 0.0, 7.1848], [2.8805, 2.1425, 6.5], [6.7213, -2.1425, 6.5], [6.7213, 2.1425, 6.5], [6.7213, 6.4275, 6.5], [10.562, -2.1425, 6.5], [10.562, 2.1425, 6.5], [2.8805, -2.1425, 6.5], [6.7213, -6.4275, 6.5], [2.8806, 0.0177, 8.7609], [8.6086, -6.4215, 12.5086], [6.7124, -4.285, 8.7522], [4.7498, -2.114, 12.4118], [6.6327, -2.1163, 13.9727], [6.7213, 0.0, 8.7475], [4.834, 2.1485, 12.5086], [6.81, 2.1162, 13.9727], [6.7301, 4.285, 8.7522], [12.5155, -2.1485, 12.5085], [6.81, 6.4537, 13.9727], [10.562, -4.285, 8.7954], [8.6086, -2.1485, 12.5085], [10.562, -4.2848, 16.4153], [10.562, -0.0177, 8.7609], [8.6928, 2.1139, 12.4118], [10.562, 2.0569, 14.0206], [10.562, 4.285, 8.7454], [8.6928, 6.456, 12.4118], [2.8806, -2.057, 14.0206], [14.4027, 0.0, 8.7475], [12.4312, 2.1139, 12.4118], [6.6326, -6.4537, 13.9727], [8.6391, -6.4163, 9.4431], [2.8806, 0.0741, 11.7579], [0.9255, 0.061, 14.6238], [4.7831, -2.1343, 9.4121], [6.6666, -4.285, 11.7362], [4.7569, -4.285, 14.5934], [4.8035, 2.1537, 9.4432], [6.7213, 0.0, 11.7227], [4.8357, 0.061, 14.6238], [12.485, -2.1537, 9.4431], [6.776, 4.285, 11.7362], [4.9631, 4.285, 14.6941], [8.6391, -2.1537, 9.4431], [10.562, -4.285, 11.8648], [8.4795, -4.285, 14.6941], [8.6595, 2.1343, 9.4121], [10.562, -0.0741, 11.7579], [8.607, -0.0611, 14.6238], [8.6595, 6.4357, 9.4121], [10.562, 4.285, 11.7306], [8.6858, 4.285, 14.5934], [12.4646, 2.1343, 9.4121], [14.4028, 0.0, 11.7227], [12.5171, -0.0611, 14.6238]]}}}}, "for reference, copper's vacancy on (111), calculated alike": {"migration barrier, eV": {"r²SCAN": 0.74, "PBEsol": 0.75, "RPBE": 0.63}, "activation energy, with its formation, eV": {"r²SCAN": 1.61, "PBEsol": 1.68, "RPBE": 1.35}}, "doubts": ["Some of these results are doubtful; see the notes after them."], "notes_on_the_results": {"doubts": ["The search found other magnetic states, lower by up to 0.14 eV in r²SCAN, 0.06 eV in PBEsol and 0.09 eV in RPBE. Their energies are used, but their structures weren't relaxed again. r²SCAN tends to overstate metals' magnetism.", "In r²SCAN the Si adatom on (010) forms for under 0.15 eV, so in equilibrium this face wouldn't stay as it was cut."]}, "run_times": ["r²SCAN relaxation of the crystal, and its stresses in each functional, in the DFT code (4 atoms): 77 s on 16 vCPUs (AMD EPYC).", "r²SCAN relaxation of the clean face in the DFT code (8 atoms): 6 s on 16 vCPUs (AMD EPYC).", "r²SCAN relaxation, 2 runs (63 to 64 atoms): 8 to 9 s each on one H100.", "r²SCAN single point, with a search for lower electronic states, in the DFT code (64 atoms): 216 s on 16 vCPUs (Intel Xeon).", "PBEsol single point, with a search for lower electronic states, in the DFT code, 4 runs (63 to 64 atoms): 14 to 30 s each on one H100.", "RPBE single point, with a search for lower electronic states, in the DFT code, 4 runs (63 to 64 atoms): 17 to 26 s each on one H100.", "r²SCAN vibrations in the DFT code (64 atoms): 24 s on one H100.", "search for forms and paths on a learned potential, 2 runs (63 atoms): 146 to 157 s each on 16 vCPUs (Intel Xeon).", "r²SCAN single points on proposed structures in the DFT code (63 atoms): 12 s on one H100.", "r²SCAN climbing-image elastic band in the DFT code, 2 runs (63 atoms): 27 to 28 s each on one H100.", "r²SCAN single point, with a search for lower electronic states, in the DFT code, 3 runs (63 atoms): 24 to 39 s each on one H100.", "r²SCAN vibrations, for some of the atoms, in the DFT code, 6 runs (63 atoms): 42 to 90 s each on one H100."]}